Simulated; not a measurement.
{"formula": "RbLuO2", "space_group": "R-3m", "property": "orbital make-up of the electronic states", "method": {"name": "r²SCAN, with Löwdin's projections of the states", "program": "our DFT code", "known_error": "In our tests on 61 crystals, our DFT code and VASP agreed within 0.05 eV on a centre and 1 point on a share nine times in ten, but another choice of orbitals often changes a share by 10 to 60% of itself, and typically moves a centre by 0.1 eV, or by 0.3 for an early metal's d and 0.7 for a metal's p."}, "notes": ["Our DFT code projects the states on free atoms' orbitals, made orthogonal by Löwdin's method, and our own script averages over energy, so counts and shares are approximate.", "A shell's centre is the mean energy of the middle 80% of its filled states, over all its element's atoms, and its marks are the means around their 10% and 90% points. Its count includes its share of the bonds, so a formally empty shell has one too.", "What a shell has below the lowest energy that is counted, as in the 2s bands of N, O and F, is left out, so its count can be short.", "Energies are from the valence-band top, and states are counted down to −12 eV, or −17 for Rb 4p. A shell may have gaps between its marks, so its centre is a mean and needn't be a level. Weight in a distant band can pull a mark far out, and the centre too.", "The shares of the highest filled and the lowest empty state are means over any states that are degenerate with them. Those within 0.3 eV can differ, since a flatter band nearby can outweigh that state.", "The d shell of Lu is wide enough to take in part of the neighbours' states, so its weight in the filled states can be too high.", "r²SCAN puts Lu's filled 4f levels too high, so their centre is too shallow, and their share of the highest filled states can be too high.", "These states are calculated without spin–orbit coupling, which would split Lu 4f and Rb 4p.", "The remaining notes are on the crystal's structure and ground state.", "The gap in r²SCAN is typically 20 to 30% too narrow, by our tests."], "caution": "Some of these results are doubtful; see the notes after them.", "values": {"filled_shells": {"Rb 4p": {"electrons_per_atom": 5.9, "centre_eV": -10.43, "lower_mark_eV": -11.4, "upper_mark_eV": -9.9}, "Lu 5d": {"electrons_per_atom": 1.3, "centre_eV": -2.17, "lower_mark_eV": -3.5, "upper_mark_eV": -1.1}, "Lu 4f": {"electrons_per_atom": 14.0, "centre_eV": -1.76, "lower_mark_eV": -2.1, "upper_mark_eV": -1.1}, "O 2p": {"electrons_per_atom": 5.1, "centre_eV": -1.65, "lower_mark_eV": -2.8, "upper_mark_eV": -0.4}}, "shares_within_0.3_eV_of_the_valence_band_top_percent": {"O 2p": 75, "Lu 4f": 21, "Lu 5d": 1, "the rest": 3}, "shares_within_0.3_eV_of_the_conduction_band_bottom_percent": {"Lu 5d": 44, "O 2p": 4, "the rest": 52}, "shares_of_the_highest_filled_state_percent": {"O 2p": 78, "Lu 4f": 21, "the rest": 2}, "shares_of_the_lowest_empty_state_percent": {"Lu 5d": 45, "O 2p": 4, "the rest": 51}}, "structure": {"cell": {"a": 3.4, "c": 19.464}, "sites": [["Rb", "3a", 0, 0, 0], ["Lu", "3b", 0, 0, 0.5], ["O", "6c", 0, 0, 0.2246]], "relaxed_in": "r²SCAN", "starting_structure": "a measured one from the Crystallography Open Database"}, "ground_state": {"method": "r²SCAN", "program": "our DFT code", "energy_above_hull_meV_per_atom": 0, "magnetic_order": "none"}, "notes_on_the_results": {"notes": ["The highest energy at which Rb 4p holds most of the states is −9.67 eV, and the next band begins 6.15 eV above that.", "The rest of the states lies in shells that aren't named, such as most elements' outer s, or in no orbital, as between the atoms. At the conduction-band bottom it is so large that the named shells are a poor description. Most metals' empty p shells aren't projected on, so their neighbours' counts and shares take in part of that weight."]}, "run_times": {"this_property": ["Our DFT code, r²SCAN single point with density of states (4 atoms, 9×9×9 k-mesh, 19×19×19 k-mesh for the density of states): 24 s on 4 vCPUs (AMD EPYC)."]}}